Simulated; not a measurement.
{"formula": "CsNbN2", "space_group": "Fd-3m", "property": "surface energy and band edges", "of": {"face": "(1 0 0)", "termination": "half a plane of N, with CsNb at 1.11 Å beneath it as cut"}, "method": {"name": "r²SCAN on a slab", "program": "dft"}, "notes": ["The cut leaves half of one plane on each side, and a face that ends in a whole plane can have very different values.", "The cut breaks 25.3 Cs–N (3.69 Å) and 5.1 Nb–N (1.93 Å) bonds per nm², for the two new faces together.", "The slab is bare and stoichiometric. A learned potential (PET-OMat) chose its cut and starting positions, from which r²SCAN relaxed it, with its middle held.", "The remaining notes are on the crystal's structure and ground state.", "A real form can lie above another if it is made at high pressure or temperature. DFT can also misrank two forms, as r²SCAN puts rutile above anatase, and hcp Co above bcc.", "The gap in r²SCAN is typically 20 to 30% too narrow, by our tests."], "caution": "Some of these results are doubtful; see the notes after them.", "values": {"surface_energy_J_per_m2": null, "ionisation_energy_eV": null, "electron_affinity_eV": null}, "structure": {"origin_choice": 2, "cell": {"a": 8.894}, "sites": [["Cs", "8a", 0.125, 0.125, 0.125], ["Nb", "8b", 0.375, 0.375, 0.375], ["N", "16d", 0.5, 0.5, 0.5]], "relaxed_in": "r²SCAN", "starting_structure": "a calculated one from the Materials Project", "slab": {"atoms": 40, "thickness_A": 22.2, "surface_cell": {"a": 6.29, "b": 6.29, "gamma": 90.0}}}, "ground_state": {"method": "r²SCAN", "program": "dft", "energy_above_hull_meV_per_atom": 9, "magnetic_order": "none"}, "notes_on_the_results": {"notes": ["More than 3.5 Å below the face, neighbouring atoms move 0.6 Å against each other as the slab relaxes, so it may no longer be a piece of this crystal. So its figures are unreliable, and none is given as a value.", "The remaining notes are on the crystal's structure and ground state.", "The crystal lies 9 meV per atom above another structure of this formula, one from the Materials Project in space group Pbca."], "on_the_method": {"known_error": "None applies, since it gives no value."}}, "run_times": {"this_property": ["The learned potential PET-OMat, first guess at the structure, which DFT may not use (8 atoms): 10 s on 4 vCPUs (AMD EPYC).", "The learned potential PET-OMat, screening and relaxations of candidate slabs, 3 runs (at most 128 atoms): from 1.7 min (1 face) to 7.5 min (8 faces) on 16 vCPUs, summing to 11 min.", "r²SCAN single point, 4 runs: from 14 s (8 atoms, 80 k-points) to 64 s (32 atoms, 16 k-points, cell with vacuum) on 4 vCPUs (Intel Xeon), summing to 2.8 min.", "r²SCAN single point, 5 runs (cell with vacuum): from 29 s (40 atoms, 16 k-points) to 47 s (32 atoms, 81 k-points) on 16 vCPUs (Intel Xeon), summing to 3.4 min.", "r²SCAN single point, 5 runs: from 4 s (8 atoms, 96 k-points) to 88 s (48 atoms, 15 k-points, cell with vacuum) on 4 vCPUs (Intel Xeon), summing to 2.6 min.", "r²SCAN relaxation in a fixed cell (48 atoms, 6 k-points, cell with vacuum, 9 steps): 79 s on 4 vCPUs (Intel Xeon 6975P-C).", "r²SCAN relaxation in a fixed cell, 5 runs (cell with vacuum): from 14 s (24 atoms, 9 k-points, 7 steps) to 2.1 min (64 atoms, 12 k-points, 11 steps) on 16 vCPUs (Intel Xeon), summing to 4.8 min.", "r²SCAN single point with band energies, 3 runs (cell with vacuum): from 64 s (40 atoms, 16 k-points, bands at 16 k-points) to 95 s (64 atoms, 15 k-points, bands at 14 k-points) on 16 vCPUs (Intel Xeon), summing to 4.0 min.", "r²SCAN single point with band energies (8 atoms, 4×4×4 k-mesh, bands at 1 k-point): 7 s on 4 vCPUs (Intel Xeon).", "HSE06 single point (8 atoms, 4×4×4 k-mesh): 7 s on 16 vCPUs (AMD EPYC).", "HSE06 single point (32 atoms, 6 k-points, cell with vacuum): 3.0 min on 16 vCPUs (Intel Xeon).", "Together these used 7.6 vCPU-hours.", "These runs were for 4 cuts of its faces together."]}}